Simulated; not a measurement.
{"formula": "YTe2", "space_group": "P4/nmm", "property": "electron–phonon coupling and superconductivity", "method": {"name": "Harmonic phonons and their coupling to the electrons by linear response in PBEsol, with spin–orbit coupling, and then the isotropic Eliashberg equations, with an assumed μ* of 0.13, the conventional value (arXiv:cond-mat/9604124), which we take at the phonons' root mean square energy", "program": "dft", "known_error": "In our tests on 11 heavy superconductors it gave 0.4 to 3.4 times the measured transition temperatures, and typically 0.8 times."}, "notes": ["The mesh of phonons stands for a supercell 16 Å wide. The electrons' smearing of 0.4 eV, with which the phonons were calculated, can hide a weak charge-density wave. For the sums over the Fermi surface, the phonons and their coupling were interpolated onto a much denser mesh.", "Our own script gets the gap at 0 K, which is Δ and not 2Δ, from the isotropic transition by Mitrović's fit, the coherence length from that gap, and the penetration depth from λ and the plasma energy, as means over directions for a crystal without defects.", "It's in PBEsol since we don't run r²SCAN's linear response with spin–orbit coupling.", "The remaining notes are on the crystal's structure and ground state.", "A real form can lie above another if it is made at high pressure or temperature. DFT can also misrank two forms, as r²SCAN puts rutile above anatase, and hcp Co above bcc."], "caution": "Some of these results are doubtful; see the notes after them.", "values": {"electron_phonon_coupling_lambda": 0.45, "lambda_by_the_element_that_moves": {"Y": 0.12, "Te": 0.33}, "three_lowest_branches_share_of_lambda_percent": 43, "most_strongly_coupled_share_of_the_zone_that_gives_half_of_lambda_percent": 26, "superconducting_temperature_K": 0.37, "superconducting_temperature_at_other_mu_star_K": {"0.10": 0.73, "0.16": 0.15}, "superconducting_temperature_anisotropic_K": 0.85, "superconducting_temperature_by_mcmillans_formula_K": 0.42, "superconducting_temperature_by_allen_and_dynes_formula_K": 0.43, "superconducting_gap_meV": 0.056, "london_penetration_depth_nm": 51, "coherence_length_nm": 2900, "sommerfeld_coefficient_with_phonon_enhancement_mJ_per_K2_per_mol_of_formula_units": 1.9, "states_of_both_spins_at_fermi_level_per_eV_per_atom": 0.19, "plasma_energy_eV": 4.7, "root_mean_square_fermi_speed_1e6_m_per_s": 1.12, "coupling_weighted_logarithmic_mean_phonon_energy_meV": 9.2, "coupling_weighted_root_mean_square_phonon_energy_meV": 11, "lambda_times_mean_square_phonon_energy_meV2": 53, "phonon_energy_below_which_half_of_lambda_lies_meV": 9.5, "highest_phonon_energy_meV": 22}, "structure": {"origin_choice": 2, "cell": {"a": 4.429, "c": 8.847}, "sites": [["Y", "2c", 0.25, 0.25, 0.271], ["Te", "2a", 0.75, 0.25, 0], ["Te", "2c", 0.25, 0.25, 0.6286]], "relaxed_in": "r²SCAN+rVV10", "starting_structure": "a calculated one from the Materials Project"}, "ground_state": {"method": "r²SCAN+rVV10", "program": "dft", "energy_above_hull_meV_per_atom": 40, "magnetic_order": "none"}, "notes_on_the_results": {"notes": ["A separate calculation in r²SCAN, without spin–orbit coupling, found an imaginary harmonic phonon, of 2.2i meV. So the crystal may distort, or its softest phonons may depend much on the method or the meshes, and these values may be well off.", "The values aren't for the structure given, but for the one to which it relaxes again in PBEsol without dispersion forces or spin–orbit coupling, where its volume is 3.2% smaller.", "The anisotropic transition temperature is from equations that let the gap vary over the Fermi surface, and follow the density of states away from the Fermi level. At a quarter of that temperature, the middle 90% of the states at the Fermi level have gaps of 0.026 to 0.159 meV, a spread of 123% of their mean. With a transition under 1 K, that spread is unsure, and isn't among the values.", "With an eighth of the points on the mesh for the Fermi surface, λ comes out 2% lower, and the transition within 0.1 K. The full mesh's density of states is within 3% of the converged one. There were 2 runs, in which the phonons' mesh, the k-points and the Fermi surface's mesh stood for supercells of the following widths. At 12, 37 and 99 Å, the softest phonons depended much on their interpolation, and λ was 0.44. The run at 16, 32 and 95 Å gave this result. At q = (0, 0, 0.5) and q = (0.5, 0, 0.5) in the reciprocal axes of the cell that is given, where a distortion would double the primitive cell, the phonons are merely interpolated, so an instability there could be missed.", "A run warned that the anisotropic equations gave gaps of both signs. An assumed μ* can then stand for too little repulsion, so their transition temperature may be too high.", "The remaining notes are on the crystal's structure and ground state.", "Another structure of this formula, one from Alexandria in space group Immm, lies 19 meV per atom below the crystal."]}, "run_times": {"this_property": ["PBEsol single point, 2 runs (6 atoms): 5 s (75 k-points) and 9 s (512 k-points) on 4 vCPUs (AMD EPYC).", "PBEsol relaxation, 2 runs (6 atoms): 11 s (216 k-points, 6 steps) and 12 s (512 k-points, 4 steps) on 4 vCPUs (AMD EPYC).", "PBEsol+SOC DFPT electron–phonon coupling with its ground state, Boltzmann resistivity and Eliashberg equations, 2 runs (6 atoms): 37 min (144 k-points, 18-point q-mesh, 3,888-point fine k- and q-mesh) and 44 min (216 k-points, 8-point q-mesh, 4,096-point fine k- and q-mesh) on 60 vCPUs (Intel Xeon).", "Together these used 81 vCPU-hours."]}}